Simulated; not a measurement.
{"formula": "Nb3Mo", "space_group": "P4/mmm", "property": "orbital make-up of the electronic states", "method": {"name": "r²SCAN, with Löwdin's projections of the states", "program": "our DFT code", "known_error": "In our tests on 61 crystals, our DFT code and VASP agreed within 0.05 eV on a centre and 1 point on a share nine times in ten, but another choice of orbitals often changes a share by 10 to 60% of itself, and typically moves a centre by 0.1 eV, or by 0.3 for an early metal's d and 0.7 for a metal's p."}, "notes": ["Our DFT code projects the states on free atoms' orbitals, made orthogonal by Löwdin's method, and our own script averages over energy, so counts and shares are approximate.", "A shell's centre is the mean energy of the middle 80% of its filled states, over all its element's atoms, and its marks are the means around their 10% and 90% points. Its count includes its share of the bonds, so a formally empty shell has one too.", "Energies are from the Fermi level, and states are counted down to −17 eV. A shell may have gaps between its marks, so its centre is a mean and needn't be a level. Weight in a distant band can pull a mark far out, and the centre too.", "Densities of states are of both spins, and are converged to about 5%, except beside narrow peaks and in dips. Those at the Fermi level are averaged over about 0.1 eV, so beside a steep edge they take in its tail.", "The rest of the states lies in shells that aren't named, such as most elements' outer s, or in no orbital, as between the atoms. Most metals' empty p shells aren't projected on, so their neighbours' counts and shares take in part of that weight."], "values": {"filled_shells": {"Nb 4d": {"electrons_per_atom": 4.2, "centre_eV": -1.78, "lower_mark_eV": -3.5, "upper_mark_eV": -0.3}, "Mo 4d": {"electrons_per_atom": 5.2, "centre_eV": -1.84, "lower_mark_eV": -3.4, "upper_mark_eV": -0.4}}, "states_at_the_fermi_level_per_eV_per_atom": 1.16, "mean_states_per_eV_per_atom_in_ranges_from_the_fermi_level": {"−1.5 to 0 eV": 1.35, "−0.3 to 0 eV": 1.45, "0 to 0.3 eV": 0.85, "0 to 1.5 eV": 0.55}, "shares_at_the_fermi_level_percent": {"Nb 4d": 67, "Mo 4d": 19, "the rest": 13}, "states_at_the_fermi_level_per_eV_per_atom_of_its_element": {"Nb 4d": 1.04, "Mo 4d": 0.9}}, "structure": {"cell": {"a": 4.609, "c": 3.255}, "sites": [["Nb", "1a", 0, 0, 0], ["Nb", "2e", 0, 0.5, 0.5], ["Mo", "1c", 0.5, 0.5, 0]], "relaxed_in": "r²SCAN", "starting_structure": "a calculated one from the Alexandria database"}, "ground_state": {"method": "r²SCAN", "program": "our DFT code", "energy_above_hull_meV_per_atom": 25, "magnetic_order": "none"}, "notes_on_the_results": {"notes": ["Within 1.5 eV of the Fermi level the density of states, per eV and atom and averaged over about 0.1 eV, is highest (1.68) at −0.55 eV. It stays above half of that from −2.08 to +0.13 eV, which reaches beyond those 1.5 eV. Within 1.5 eV of the Fermi level it is lowest (0.37) at +0.80 eV."]}, "run_times": {"this_property": ["Our DFT code, r²SCAN single point with density of states (4 atoms, 704 k-points, 3,920-point k-mesh for the density of states): 17 s on 4 vCPUs (AMD EPYC)."]}}